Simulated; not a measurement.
{"formula": "Ni2PtCu2Zn2", "space_group": "C2/m", "property": "optical response and colour of a metal", "method": {"name": "r²SCAN", "program": "dft", "known_error": "In our tests on 21 metals, its reflectance near 633 nm missed the measured one by 4 percentage points in the median, but by 19 to 28 in copper, TiN and AuAl₂, and in an earlier test by 38 in VN."}, "notes": ["The spectrum is that of independent particles, without local fields or spin–orbit coupling. The free electrons' damping isn't calculated, but taken as 0.1 eV. The transitions between bands are smeared by 0.1 eV, and their lifetimes, which would smooth peaks and dips, are left out.", "A reflectance is a flat surface's at normal incidence, and the colour is that of its mirror reflection in daylight. They and ε are means over polarisations. The film is free-standing and has that mean ε, and the sunlight is AM1.5G. The sphere is far smaller than the wavelength, and a value for a range is a mean over photon energy.", "r²SCAN puts the filled d bands of Cu too high, so any transitions from them begin too low, in a true metal by some tenths of an eV.", "The lowest plasmon is taken as the first energy at which ε₁ rises through zero with an ε₂ under 2, or under 5 if that zero is sharp."], "structure": {"cell": {"a": 8.087, "b": 3.697, "c": 5.787, "beta": 98.29}, "sites": [["Ni", "4i", 0.2827, 0, 0.8482], ["Pt", "2a", 0, 0, 0], ["Cu", "4i", 0.1448, 0, 0.4326], ["Zn", "4i", 0.4222, 0, 0.2796]], "relaxed_in": "r²SCAN", "starting_structure": "a calculated one from the Alexandria database"}, "values": {"unscreened_plasma_energy_of_free_electrons_eV": 5.25, "least_unscreened_plasma_energy_over_polarisations_eV": 5.17, "polarisation_of_plasmon_and_onset": "none, as they are those of the mean ε", "lowest_plasmon_eV": null, "interband_onset_eV": null, "reflectance_percent": {"450 nm": 59, "550 nm": 62, "633 nm": 63, "650 nm": 63}, "permittivity_at_633_nm": {"ε1": -8.1, "ε2": 20}, "interband_ε2": {"0.5 eV": 69, "0.75 eV": 47, "1 eV": 39, "1.25 eV": 32, "1.5 eV": 25, "2 eV": 19, "3 eV": 10, "5 eV": 6.8}, "plasmonic_quality_−ε1/ε2_at_633_nm": 0.41, "colour_CIELAB": {"L*": 83, "a*": 0, "b*": 3, "C*": 3}, "sunlight_absorbed_by_an_opaque_piece_percent": 33, "daylight_through_a_10_nm_film_percent": 23, "width_of_hyperbolic_range_eV": 0.0, "absorption_of_a_small_sphere_in_water_um2_per_um3": {"400 to 700 nm": 18, "700 to 1350 nm": 4.4}, "mean_interband_ε2_from_800_to_2500_nm": 40}, "ground_state": {"method": "r²SCAN", "program": "dft", "energy_above_hull_meV_per_atom": 88, "magnetic_order": "none"}, "notes_on_the_results": {"notes": ["The free electrons' plasma energy is 5.25 eV (5.4 at 9° from c, 5.2 along b and 5.2 nearly perpendicular to the bc plane). The mean ε₁ first rises through zero at 10.77 eV, but with an ε₂ of 2.3 that is too damped to count as a plasmon. With such a loss a zero counts only if its width is under a fifth of its energy, and this one's width is more than that energy. The mean ε has no plasmon up to 24 eV.", "The mean ε₂ of the transitions between bands is already over 1 at 0.3 eV, the lowest energy that is looked at, so no onset is given.", "At 633 nm, depending on the polarisation, the reflectance runs from 59 to 66%, a contrast of 7 points.", "The absorption of a small sphere of it in water has no strong, clear peak between 0.5 and 5 eV, but rises to 64 μm² per μm³ by 5 eV. The sphere's plasmon needs ε₁ near −3.5 and a small ε₂.", "From 4.35 eV to 5.55 eV, ε₁ is negative for one polarisation and positive for another. But to count as hyperbolic it has to be larger in size than ε₂ in both, and no such range is 0.05 eV wide. Within that stretch it comes nearest at 5.28 eV, where ε is −1.3 + 7.0i at 31° from c and 1.2 + 7.0i at 39° from a."]}, "run_times": {"this_property": ["r²SCAN single point with independent-particle optics (7 atoms, 768 k-points, 192-point k-mesh for the optics, 103 bands, k·p interpolation between the k-points): 74 s on 4 vCPUs (AMD EPYC)."]}}